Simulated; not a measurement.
{"formula": "CePdCuGe2", "space_group": "I-4m2", "property": "orbital make-up of the electronic states", "method": {"name": "r²SCAN, with Löwdin's projections of the states", "program": "our DFT code", "known_error": "In our tests on 61 crystals, our DFT code and VASP agreed within 0.05 eV on a centre and 1 point on a share nine times in ten, but another choice of orbitals often changes a share by 10 to 60% of itself, and typically moves a centre by 0.1 eV, or by 0.3 for an early metal's d and 0.7 for a metal's p."}, "notes": ["Our DFT code projects the states on free atoms' orbitals, made orthogonal by Löwdin's method, and our own script averages over energy, so counts and shares are approximate.", "A shell's centre is the mean energy of the middle 80% of its filled states, over all its element's atoms, and its marks are the means around their 10% and 90% points. Its count includes its share of the bonds, so a formally empty shell has one too.", "Energies are from the Fermi level, and states are counted down to −12 eV, or −17 for Ce 5d, Ge 4s and Ge 4p. A shell may have gaps between its marks, so its centre is a mean and needn't be a level. Weight in a distant band can pull a mark far out, and the centre too.", "Densities of states are of both spins, and are converged to about 5%, except beside narrow peaks and in dips. Those at the Fermi level are averaged over about 0.1 eV, so beside a steep edge they take in its tail.", "The rest of the states lies in shells that aren't named, such as most elements' outer s, or in no orbital, as between the atoms. Most metals' empty p shells aren't projected on, so their neighbours' counts and shares take in part of that weight.", "The d shell of Ce is wide enough to take in part of the neighbours' states, so its weight in the filled states and at the Fermi level can be too high.", "These states are calculated without spin–orbit coupling, which would split Ce 4f.", "The remaining notes are on the crystal's structure and ground state.", "r²SCAN leaves the 4f electron of trivalent Ce at the Fermi level, which can make an insulator a metal. A partly filled 4f shell has several states in r²SCAN, and a calculation can end in one that is up to 0.1 eV per atom above the lowest.", "r²SCAN can give a metal moments that are too large, or that the real one lacks, and can choose the wrong order."], "structure": {"cell": {"a": 4.251, "c": 10.177}, "sites": [["Ce", "2a", 0, 0, 0], ["Pd", "2c", 0, 0.5, 0.25], ["Cu", "2d", 0, 0.5, 0.75], ["Ge", "4e", 0, 0, 0.3775]], "relaxed_in": "r²SCAN", "starting_structure": "a calculated one, made by putting other elements into a structure from the Materials Project or the Crystallography Open Database and relaxing it with the learned potential PET-OMat"}, "values": {"filled_shells": {"Ce 5d": {"electrons_per_atom": 2.2, "centre_eV": -2.54, "lower_mark_eV": -8.0, "upper_mark_eV": -0.4}, "Ce 4f": {"electrons_per_atom": 1.1, "centre_eV": -0.43, "lower_mark_eV": -1.9, "upper_mark_eV": -0.1}, "Pd 4d": {"electrons_per_atom": 9.3, "centre_eV": -3.54, "lower_mark_eV": -5.0, "upper_mark_eV": -1.6}, "Cu 3d": {"electrons_per_atom": 9.7, "centre_eV": -3.22, "lower_mark_eV": -4.1, "upper_mark_eV": -2.2}, "Ge 4s": {"electrons_per_atom": 1.4, "centre_eV": -9.01, "lower_mark_eV": -10.5, "upper_mark_eV": -3.5}, "Ge 4p": {"electrons_per_atom": 3.0, "centre_eV": -3.16, "lower_mark_eV": -6.1, "upper_mark_eV": -0.7}}, "states_at_the_fermi_level_per_eV_per_atom": 0.52, "mean_states_per_eV_per_atom_in_ranges_from_the_fermi_level": {"−1.5 to 0 eV": 0.74, "−0.3 to 0 eV": 0.6, "0 to 0.3 eV": 0.49, "0 to 1.5 eV": 1.51}, "shares_at_the_fermi_level_percent": {"Ce 4f": 37, "Ge 4p": 23, "Ce 5d": 19, "Pd 4d": 9, "Cu 3d": 5, "Ge 4s": 3, "the rest": 5}, "states_at_the_fermi_level_per_eV_per_atom_of_its_element": {"Ce 5d": 0.5, "Ce 4f": 0.98, "Pd 4d": 0.23, "Cu 3d": 0.12, "Ge 4s": 0.035, "Ge 4p": 0.3}}, "ground_state": {"method": "r²SCAN", "program": "our DFT code", "energy_above_hull_meV_per_atom": 4, "magnetic_order": "antiferromagnetic"}, "notes_on_the_results": {"notes": ["Within 1.5 eV of the Fermi level the density of states, per eV and atom and averaged over about 0.1 eV, is highest (4.20) at +1.45 eV. Within 1.5 eV of the Fermi level it is lowest (0.48) at +0.20 eV."]}, "run_times": {"this_property": ["Our DFT code, r²SCAN single point with density of states (10 atoms, 294 k-points, 1,859-point k-mesh for the density of states, spin-polarised): 92 s on 16 vCPUs (AMD EPYC)."]}}